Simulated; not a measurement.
{"material": "amorphous SiO₂/largely crystalline HfO₂ with an oxide layer of Cs, at 3.6×10¹⁴ cations/cm²", "family": "thinner and thicker dipole layers between amorphous silica and largely crystalline hafnia", "design": {"dopant": "Cs", "codopant": null, "share": 50, "cations": 4}, "added_cations_1e14_per_cm2": {"Cs": 3.63}, "method": "Learned potentials made this structure. NEP89 quenched the two films, and PET-MAD relaxed them, and then, with every mass set to 25 u, melted the middle of the stack at 5000 K, held it at 3200 K for 4.5 ps, cooled it to 1400 K in 9 ps and then to 100 K, and relaxed it. r²SCAN at 500 eV (PAW, Γ point, dipole correction) then relaxed it for up to 12 steps, towards 0.12 eV/Å. Atoms tagged 0 stayed where the potentials put them, and those tagged 2 moved as one body. The undoped stacks' and crystalline oxides' values were calculated beforehand in the DFT code, with the same PAW files. A threshold shift is the vacuum step of a blank, which is the same stack with a layer of HfO₂, less this stack's. The blank's layer has as many cations as this one. What HSE06 adds to the blank is taken from a blank with eight. No cell was tested for whether bonds still join the silica to the hafnia.", "check_against_measurements": "At this dose the method failed its check. With La, Al and Y, mean shifts from the blank were 0.165 V off, where predicting no shift gives 0.166, though the three came out in the measured order. From the stack with no layer, which wasn't the check's zero, they were 0.05 V off. The measured values were interpolated or scaled from other doses, and the other elements and quantities are unchecked at this one. No measured shift was compared for Cs.", "limits": "There is no silicon channel, gate metal or fixed charge, and the layer was put at the interface by hand. The potentials have no explicit long-range electrostatics. PET-MAD's energies favour large dipoles more than r²SCAN's do, so it probably exaggerates differences between layers. The slab's free faces can set its gap. The melt's height is fixed by an assumed volume for each oxide, which the added thickness mostly repeats.", "note": "This is one small glass. Its step scatters from glass to glass by 0.6 to 1.2 V, depending on the layer, so only the mean of many is a prediction. A state's shares are as the DFT code divides it among the atoms, and another division would give other shares.", "zero_of_the_shifts": "The blank only adds HfO₂ to HfO₂, which should shift nothing, yet its vacuum step lies 0.21 ± 0.05 V from that of the stack with no layer, for an unknown cause. So the zero of these shifts is unsure by about that much, and those from the blank were mostly more negative than the measured ones.", "threshold_shift_of_all_cells_V": {"mean": -1.535, "standard_error": 0.116, "cells": 126, "mean_from_the_stack_with_no_layer": -1.317}, "r2SCAN": {"vacuum_step_hafnia_less_silica_eV": -0.578, "slab_gap_eV": 4.138, "highest_filled_state_shares": {"O": 0.91, "Si": 0.0, "Hf": 0.06, "Cs": 0.03}, "lowest_empty_state_shares": {"O": 0.41, "Si": 0.0, "Hf": 0.59, "Cs": 0.0}, "threshold_shift_V": -0.645, "largest_force_left_eV_per_angstrom": 0.105, "dopants": {"Cs": {"effective_coordination_number": 5.49, "oxygen_bond_angstrom": 3.072, "share_of_its_oxygens_on_Si": 0.5, "share_of_its_oxygens_on_Hf": 0.68}}, "Si_O_Si_bridges": 44, "oxygens_on_one_Si": 8, "O_O_bonds": 0}, "structure_from_the_learned_potentials": {"cell_angstrom": [10.5, 10.5, 29.0], "elements": "O O Si O Si O Si O O O O Si O Si O O Si O O O O O O Si O O O O Si O O O Si Si Si O O Si O O Si O Si O O Si Si O O Si O Si Si O Si Si O O O O O O O O O O O Si O O Si Si Hf O O Hf O Hf Hf O O O O O O Hf O Hf O O O O O Hf Hf O Hf Hf O O Hf Hf O O Hf Hf Hf O O Hf O Hf O O O O O O Hf Hf O O O Hf O Hf O O O O O O O O O O O O Hf O O O Hf Hf O O Cs Cs Cs Cs", "tags": "111000110001001010101111110011110111101001001100010100001011100110110101222222112212222211212222122111211211212111222212121211211121111121121121111111", "positions_angstrom": [[6.965, 2.695, 10.714], [3.453, 5.63, 10.143], [0.46, 6.187, 11.099], [10.055, 2.446, 9.294], [4.059, 4.326, 6.344], [10.076, 6.903, 8.136], [3.248, 6.187, 11.635], [9.6, 0.768, 13.157], [9.13, 8.247, 6.258], [6.52, 6.773, 8.099], [8.006, 0.011, 6.19], [4.259, 8.872, 10.918], [5.602, 4.932, 6.278], [1.937, 6.441, 6.036], [1.064, 7.344, 10.103], [5.473, 0.71, 6.927], [6.13, 5.51, 12.387], [7.048, 4.171, 8.331], [7.098, 6.854, 12.554], [9.766, 10.467, 8.042], [9.053, 0.375, 10.516], [5.62, 8.199, 10.329], [3.529, 9.54, 9.631], [3.697, 0.656, 9.61], [4.774, 3.453, 9.72], [9.701, 6.76, 11.95], [3.003, 5.303, 5.498], [2.064, 6.485, 7.662], [8.633, 0.127, 12.058], [6.439, 4.465, 13.551], [2.014, 3.462, 9.679], [4.508, 5.748, 12.545], [3.913, 1.186, 6.771], [8.307, 7.569, 11.7], [6.348, 3.897, 9.809], [4.256, 9.964, 12.175], [1.725, 5.812, 12.077], [9.46, 9.825, 6.552], [6.451, 5.172, 10.809], [7.665, 1.368, 8.384], [1.809, 9.397, 6.294], [8.078, 7.688, 10.098], [6.841, 5.403, 7.276], [6.835, 9.361, 8.303], [8.526, 9.02, 12.38], [0.501, 3.356, 10.277], [6.793, 7.977, 9.158], [0.389, 10.054, 5.769], [3.007, 0.001, 6.061], [3.459, 0.949, 12.323], [3.948, 2.685, 6.052], [3.383, 4.227, 9.363], [1.074, 7.456, 8.497], [0.328, 6.162, 5.732], [9.141, 1.09, 9.059], [9.542, 6.713, 6.61], [5.285, 0.83, 10.042], [3.537, 4.511, 7.825], [7.059, 0.594, 12.173], [4.827, 1.921, 12.422], [10.446, 4.896, 10.273], [3.166, 1.264, 8.216], [1.465, 8.93, 7.857], [0.518, 2.896, 11.817], [3.315, 7.786, 11.618], [2.218, 7.992, 5.532], [1.213, 8.708, 19.588], [6.026, 1.523, 11.341], [8.254, 5.712, 6.496], [2.832, 1.236, 10.838], [6.946, 0.243, 7.433], [2.76, 1.94, 16.075], [9.89, 8.749, 23.064], [2.886, 2.252, 21.495], [8.135, 4.656, 23.491], [8.139, 0.841, 21.976], [9.884, 2.254, 21.492], [4.637, 0.841, 21.979], [2.806, 2.781, 19.422], [8.71, 3.41, 18.592], [2.887, 7.499, 21.479], [1.138, 9.893, 23.496], [8.622, 0.633, 19.843], [8.141, 9.898, 23.497], [9.888, 4.972, 21.676], [6.389, 8.75, 23.068], [6.387, 10.226, 21.687], [1.14, 6.087, 21.959], [2.499, 2.85, 17.417], [8.021, 8.619, 18.934], [4.635, 9.897, 23.502], [2.809, 5.903, 17.752], [9.893, 7.5, 21.476], [2.889, 3.505, 23.077], [6.388, 3.508, 23.072], [8.136, 2.212, 23.448], [2.704, 7.25, 19.307], [9.886, 3.506, 23.074], [9.89, 10.226, 21.68], [9.806, 1.854, 16.881], [0.402, 2.248, 13.654], [9.982, 4.943, 19.105], [4.64, 2.21, 23.452], [4.657, 6.512, 19.775], [4.817, 5.196, 17.682], [1.138, 0.84, 21.974], [8.665, 3.261, 16.325], [6.493, 4.239, 16.743], [1.138, 7.451, 23.435], [9.722, 9.33, 19.64], [1.138, 4.65, 23.492], [2.128, 10.254, 18.43], [6.073, 6.773, 17.56], [7.206, 2.212, 15.427], [6.388, 4.973, 21.671], [8.141, 7.457, 23.43], [6.383, 2.252, 21.492], [2.89, 4.97, 21.678], [5.63, 3.436, 15.137], [8.139, 6.09, 21.957], [4.308, 1.914, 15.554], [4.64, 4.654, 23.493], [8.188, 5.984, 19.791], [2.888, 8.748, 23.067], [4.045, 4.638, 15.875], [9.989, 1.802, 18.882], [1.134, 2.207, 23.449], [3.356, 8.723, 18.163], [1.377, 6.105, 15.007], [9.681, 3.49, 14.6], [6.39, 7.503, 21.478], [4.443, 3.821, 19.088], [1.168, 1.003, 19.892], [2.284, 1.035, 13.372], [10.462, 10.28, 18.108], [10.347, 4.985, 17.149], [4.642, 7.456, 23.43], [3.612, 0.972, 19.198], [6.709, 7.228, 19.322], [2.888, 10.224, 21.683], [1.04, 6.091, 19.858], [2.277, 0.45, 16.483], [4.639, 6.089, 21.958], [1.818, 4.832, 16.244], [1.797, 2.9, 15.103], [0.779, 3.438, 19.388], [2.309, 8.673, 14.63], [6.225, 10.013, 14.927], [6.252, 1.404, 18.405], [9.079, 6.635, 15.07]]}, "structure_after_r2SCAN": {"cell_angstrom": [10.5, 10.5, 29.0], "elements": "O O Si O Si O Si O O O O Si O Si O O Si O O O O O O Si O O O O Si O O O Si Si Si O O Si O O Si O Si O O Si Si O O Si O Si Si O Si Si O O O O O O O O O O O Si O O Si Si Hf O O Hf O Hf Hf O O O O O O Hf O Hf O O O O O Hf Hf O Hf Hf O O Hf Hf O O Hf Hf Hf O O Hf O Hf O O O O O O Hf Hf O O O Hf O Hf O O O O O O O O O O O O Hf O O O Hf Hf O O Cs Cs Cs Cs", "tags": "111000110001001010101111110011110111101001001100010100001011100110110101222222112212222211212222122111211211212111222212121211211121111121121121111111", "positions_angstrom": [[6.993, 2.687, 10.689], [3.49, 5.586, 10.149], [0.498, 6.154, 11.084], [10.055, 2.446, 9.294], [4.059, 4.326, 6.344], [10.076, 6.903, 8.136], [3.284, 6.152, 11.636], [9.642, 0.714, 13.122], [9.13, 8.247, 6.258], [6.52, 6.773, 8.099], [8.006, 0.011, 6.19], [4.276, 8.828, 10.876], [5.602, 4.932, 6.278], [1.937, 6.441, 6.036], [1.08, 7.327, 10.096], [5.473, 0.71, 6.927], [6.18, 5.481, 12.324], [7.048, 4.171, 8.331], [7.14, 6.818, 12.536], [9.766, 10.467, 8.042], [9.091, 0.337, 10.488], [5.628, 8.141, 10.311], [3.571, 9.515, 9.584], [3.735, 0.632, 9.59], [4.789, 3.411, 9.694], [9.733, 6.728, 11.922], [3.003, 5.303, 5.498], [2.064, 6.485, 7.662], [8.672, 0.091, 12.024], [6.556, 4.321, 13.343], [2.036, 3.421, 9.648], [4.567, 5.753, 12.546], [3.913, 1.186, 6.771], [8.341, 7.537, 11.678], [6.354, 3.878, 9.792], [4.366, 9.912, 12.115], [1.758, 5.767, 12.053], [9.46, 9.825, 6.552], [6.445, 5.188, 10.736], [7.665, 1.368, 8.384], [1.809, 9.397, 6.294], [8.092, 7.686, 10.082], [6.841, 5.403, 7.276], [6.835, 9.361, 8.303], [8.561, 8.987, 12.356], [0.536, 3.317, 10.271], [6.793, 7.977, 9.158], [0.389, 10.054, 5.769], [3.007, 0.001, 6.061], [3.541, 0.863, 12.304], [3.948, 2.685, 6.052], [3.403, 4.193, 9.36], [1.074, 7.456, 8.497], [0.328, 6.162, 5.732], [9.141, 1.09, 9.059], [9.542, 6.713, 6.61], [5.331, 0.818, 9.982], [3.537, 4.511, 7.825], [7.1, 0.558, 12.118], [4.876, 1.887, 12.376], [10.482, 4.854, 10.28], [3.166, 1.264, 8.216], [1.465, 8.93, 7.857], [0.61, 2.793, 11.782], [3.323, 7.753, 11.574], [2.218, 7.992, 5.532], [1.665, 8.436, 19.303], [6.069, 1.49, 11.292], [8.254, 5.712, 6.496], [2.891, 1.186, 10.837], [6.946, 0.243, 7.433], [3.051, 1.732, 15.814], [10.354, 8.461, 22.783], [3.35, 1.964, 21.214], [8.599, 4.368, 23.21], [8.603, 0.554, 21.695], [10.348, 1.966, 21.212], [5.101, 0.554, 21.698], [3.231, 2.521, 19.162], [9.145, 3.145, 18.301], [3.35, 7.212, 21.198], [1.602, 9.606, 23.215], [9.083, 0.37, 19.549], [8.605, 9.61, 23.216], [10.352, 4.685, 21.395], [6.853, 8.463, 22.787], [6.851, 9.939, 21.406], [1.604, 5.8, 21.678], [2.918, 2.638, 17.173], [8.495, 8.338, 18.663], [5.099, 9.61, 23.221], [3.277, 5.685, 17.51], [10.357, 7.212, 21.195], [3.352, 3.217, 22.796], [6.851, 3.221, 22.791], [8.6, 1.924, 23.167], [3.165, 7.003, 19.045], [10.35, 3.218, 22.794], [10.353, 9.939, 21.399], [10.086, 1.575, 16.51], [0.539, 2.104, 13.602], [10.443, 4.67, 18.889], [5.103, 1.922, 23.171], [5.127, 6.238, 19.482], [5.251, 4.94, 17.464], [1.602, 0.553, 21.694], [8.894, 3.032, 16.108], [6.845, 3.914, 16.519], [1.602, 7.164, 23.154], [10.185, 9.071, 19.369], [1.602, 4.362, 23.211], [2.561, 9.987, 18.158], [6.568, 6.48, 17.284], [7.507, 1.957, 15.134], [6.852, 4.686, 21.39], [8.605, 7.17, 23.149], [6.847, 1.965, 21.211], [3.354, 4.682, 21.397], [5.902, 3.164, 14.881], [8.603, 5.803, 21.676], [4.576, 1.658, 15.237], [5.103, 4.366, 23.212], [8.643, 5.698, 19.517], [3.352, 8.461, 22.786], [4.44, 4.406, 15.65], [10.416, 1.519, 18.524], [1.598, 1.919, 23.168], [3.818, 8.475, 17.877], [1.838, 6.012, 14.852], [9.913, 3.483, 14.459], [6.854, 7.215, 21.197], [4.872, 3.553, 18.859], [1.583, 0.708, 19.6], [2.359, 0.848, 13.341], [10.884, 9.996, 17.801], [10.846, 4.847, 16.983], [5.106, 7.169, 23.149], [4.034, 0.717, 18.9], [7.184, 6.949, 19.048], [3.352, 9.937, 21.402], [1.528, 5.8, 19.59], [2.574, 0.252, 16.254], [5.102, 5.801, 21.676], [2.229, 4.659, 16.029], [2.06, 2.761, 14.93], [1.195, 3.129, 19.109], [3.301, 8.326, 14.727], [6.832, 9.732, 14.956], [6.675, 1.193, 18.205], [9.595, 6.67, 15.061]]}, "run_times": ["melt and quench of 2 cells with the learned potential PET-MAD, 64 runs (150 atoms): 2,106 to 4,467 s each on 4 vCPUs (AMD EPYC, Intel Xeon).", "r²SCAN relaxation, 127 runs (150 atoms): 109 to 1,030 s each on 16 vCPUs (AMD EPYC, Intel Xeon).", "HSE06 single point, 4 runs (150 atoms): 405 to 669 s each on 16 vCPUs (AMD EPYC, Intel Xeon)."]}